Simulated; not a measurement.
{"material": "amorphous SiO₂/largely crystalline HfO₂ with an oxide layer of 50% Li and 50% P", "family": "dipole layers between amorphous silica and largely crystalline hafnia", "design": {"dopant": "Li", "codopant": "P", "share": 50}, "added_cations_1e14_per_cm2": {"Li": 3.63, "P": 3.63}, "method": "Learned potentials made this structure. NEP89 quenched the two films, and PET-MAD relaxed them, and then, with every mass set to 25 u, melted the middle of the stack at 5000 K, held it at 3200 K for 4.5 ps, cooled it to 1400 K in 9 ps and then to 100 K, and relaxed it. r²SCAN at 500 eV (PAW, Γ point, dipole correction) then relaxed it for up to 12 steps, towards 0.12 eV/Å. Atoms tagged 0 stayed where the potentials put them, and those tagged 2 moved as one body. The undoped stacks' and crystalline oxides' values were calculated beforehand in the DFT code, with the same PAW files. A threshold shift is the vacuum step of a blank, which is the same stack with a layer of HfO₂, less this stack's. In trials with P alone, no chain of bonds joined the silica to the hafnia in 3 of 16 cells. The shift of such a cell is that of two separate faces with the oxide between them, and not of a bonded gate stack.", "check_against_measurements": "This method missed its check: for six elements, differences between mean shifts were 0.32 V off, where 0.25 was allowed and predicting no change gives 0.44. That supports a large change's direction, and not its size. The other quantities are unchecked. No measured shift was compared for Li. No measured shift was compared for P.", "limits": "There is no silicon channel, gate metal or fixed charge, and the layer was put at the interface by hand. The potentials have no explicit long-range electrostatics. PET-MAD's energies favour large dipoles more than r²SCAN's do, so it probably exaggerates differences between layers. The slab's free faces can set its gap. The melt's height is fixed by an assumed volume for each oxide, which the added thickness mostly repeats.", "note": "This is one small glass. Its step scatters from glass to glass by 0.6 to 1.2 V, depending on the layer, so only the mean of many is a prediction. A state's shares are as the DFT code divides it among the atoms, and another division would give other shares.", "zero_of_the_shifts": "The blank only adds HfO₂ to HfO₂, which should shift nothing, yet its vacuum step lies 0.26 ± 0.05 V from that of the stack with no layer, for an unknown cause. So the zero of these shifts is unsure by about that much, and those from the blank were mostly more negative than the measured ones.", "threshold_shift_of_all_cells_V": {"mean": -0.717, "standard_error": 0.1, "cells": 127, "mean_from_the_stack_with_no_layer": -0.445}, "r2SCAN": {"vacuum_step_hafnia_less_silica_eV": -1.726, "slab_gap_eV": 3.561, "highest_filled_state_shares": {"O": 0.94, "Si": 0.05, "Hf": 0.0, "Li": 0.02, "P": 0.0}, "lowest_empty_state_shares": {"O": 0.4, "Si": 0.0, "Hf": 0.6, "Li": 0.0, "P": 0.0}, "threshold_shift_V": -0.169, "largest_force_left_eV_per_angstrom": 0.106, "dopants": {"Li": {"effective_coordination_number": 2.84, "oxygen_bond_angstrom": 1.955, "share_of_its_oxygens_on_Si": 0.69, "share_of_its_oxygens_on_Hf": 0.62}, "P": {"effective_coordination_number": 3.91, "oxygen_bond_angstrom": 1.537, "share_of_its_oxygens_on_Si": 0.19, "share_of_its_oxygens_on_Hf": 0.69}}, "Si_O_Si_bridges": 41, "oxygens_on_one_Si": 14, "O_O_bonds": 0}, "structure_from_the_learned_potentials": {"cell_angstrom": [10.5, 10.5, 29.0], "elements": "O O O O Si Si O Si Si Si Si O O Si O O O O Si O O O Si O O O Si Si O Si Si Si Si O O O O Si O O O Si O Si O O O O Si O O O O O O Si Si O Si O O O O O Si O O O O Si O O Hf O O O O O O O O O O O O O O Hf O Hf O Hf O O Hf O O O O O Hf Hf O Hf O O O O O Hf O Hf Hf Hf O Hf O Hf O Hf O O O O O O Hf Hf Hf O Hf O O O Hf Hf Hf O O O O Hf Hf O O O Li O O Li O O O P O O O O Li O P P P Li", "tags": "11100110101111110100100100100100010101110111101110000011010011101010010111211112112221122211221212112121222222211222121212121112221211212112111211111111111111111111", "positions_angstrom": [[1.467, 4.936, 13.623], [7.717, 4.568, 12.754], [1.07, 2.363, 13.595], [1.158, 9.436, 7.338], [10.282, 9.322, 8.144], [6.388, 5.273, 12.192], [5.959, 1.848, 11.264], [3.871, 9.848, 6.652], [1.075, 3.685, 12.676], [7.702, 5.45, 6.604], [4.024, 0.145, 9.554], [4.055, 6.89, 10.831], [0.932, 6.289, 10.933], [1.512, 1.142, 14.609], [8.135, 0.13, 10.509], [10.055, 4.014, 12.26], [6.388, 6.367, 6.405], [0.264, 0.488, 11.606], [8.786, 3.986, 8.997], [4.925, 8.612, 6.482], [10.296, 4.48, 9.352], [4.45, 1.598, 8.974], [5.206, 7.167, 7.165], [9.418, 8.705, 11.925], [5.641, 7.363, 8.73], [8.546, 9.056, 5.564], [5.089, 6.544, 14.554], [4.771, 2.083, 7.461], [7.656, 3.997, 5.87], [1.207, 4.906, 10.054], [1.164, 9.407, 5.726], [3.706, 4.853, 8.061], [9.131, 0.048, 5.967], [4.852, 4.905, 9.192], [3.899, 6.18, 7.125], [8.187, 3.455, 10.414], [9.299, 10.493, 7.597], [8.607, 3.444, 11.988], [6.746, 10.386, 12.638], [5.963, 6.407, 13.226], [9.624, 7.906, 7.684], [9.592, 9.986, 10.98], [3.83, 5.524, 14.561], [7.482, 1.051, 13.545], [5.436, 10.063, 10.209], [0.422, 7.996, 5.318], [2.885, 0.246, 10.719], [6.573, 5.943, 10.766], [5.209, 6.346, 9.93], [3.931, 3.467, 7.229], [6.352, 2.299, 7.328], [4.395, 0.877, 6.418], [0.125, 0.099, 5.261], [2.744, 9.601, 5.468], [8.212, 0.292, 14.708], [1.776, 10.379, 11.868], [9.46, 7.758, 6.048], [1.648, 8.763, 11.812], [7.792, 2.586, 6.675], [8.871, 6.288, 5.828], [5.297, 4.034, 12.201], [8.473, 1.965, 12.629], [0.469, 3.338, 16.838], [8.246, 1.367, 5.685], [6.598, 0.281, 11.074], [8.867, 2.793, 7.886], [1.771, 3.806, 11.183], [2.251, 5.004, 8.759], [7.91, 5.144, 8.209], [2.243, 5.954, 14.608], [3.472, 9.816, 8.24], [10.424, 9.446, 9.697], [2.165, 2.465, 17.947], [3.118, 9.406, 19.916], [1.546, 9.527, 23.736], [4.02, 7.261, 17.763], [1.511, 8.235, 18.385], [6.235, 2.174, 13.749], [3.106, 4.284, 17.942], [6.789, 6.029, 23.739], [8.901, 0.789, 18.094], [5.85, 1.966, 16.451], [1.861, 7.776, 21.92], [9.604, 9.532, 23.687], [9.6, 6.036, 23.694], [0.385, 0.141, 15.251], [8.542, 9.378, 20.116], [5.641, 0.779, 23.308], [4.391, 4.286, 21.726], [8.233, 6.032, 22.217], [6.118, 8.45, 18.639], [4.777, 7.404, 19.718], [4.391, 0.779, 21.721], [7.116, 4.281, 21.924], [7.491, 2.449, 17.916], [7.116, 0.78, 21.923], [3.154, 6.061, 20.0], [4.347, 6.039, 23.684], [7.394, 8.98, 16.372], [1.779, 6.009, 16.138], [5.645, 4.28, 23.311], [5.508, 8.206, 16.613], [7.115, 7.781, 21.926], [4.468, 4.181, 19.609], [1.864, 0.779, 21.919], [9.643, 0.78, 21.733], [9.603, 2.53, 23.688], [6.79, 9.531, 23.739], [1.861, 4.283, 21.914], [2.979, 9.528, 22.203], [4.348, 9.532, 23.676], [10.073, 0.996, 19.705], [9.966, 7.681, 19.574], [0.398, 0.778, 23.314], [9.642, 4.283, 21.734], [5.64, 7.78, 23.312], [4.526, 8.055, 14.806], [0.399, 4.279, 23.315], [8.83, 4.182, 17.915], [0.396, 7.778, 23.318], [0.526, 5.894, 19.05], [1.545, 6.025, 23.738], [9.413, 8.47, 17.795], [1.546, 2.532, 23.73], [5.739, 5.82, 19.864], [2.456, 1.74, 15.795], [9.35, 9.378, 15.539], [2.981, 6.03, 22.206], [8.231, 9.531, 22.215], [4.348, 2.531, 23.675], [9.788, 4.381, 19.682], [6.79, 2.53, 23.735], [1.474, 0.374, 18.482], [6.056, 3.366, 18.817], [8.233, 2.53, 22.214], [7.735, 9.57, 18.323], [2.98, 2.532, 22.201], [3.1, 2.748, 20.04], [8.579, 2.526, 20.002], [9.643, 7.777, 21.733], [8.725, 6.112, 20.08], [2.297, 6.183, 17.997], [0.345, 7.455, 12.591], [4.39, 7.779, 21.723], [1.89, 7.379, 13.934], [6.152, 6.434, 15.79], [8.245, 6.291, 15.114], [2.237, 0.135, 13.44], [9.513, 5.054, 15.612], [3.052, 8.854, 13.956], [3.927, 2.124, 12.94], [4.785, 10.144, 16.575], [8.556, 2.738, 16.106], [9.564, 3.85, 16.476], [0.567, 9.516, 20.171], [6.306, 0.638, 18.372], [0.572, 2.695, 19.363], [3.936, 1.455, 18.021], [2.456, 7.525, 10.599], [9.655, 7.862, 14.389], [5.152, 0.917, 17.324], [1.789, 9.521, 19.185], [5.281, 2.517, 12.513], [4.198, 2.201, 14.963]]}, "structure_after_r2SCAN": {"cell_angstrom": [10.5, 10.5, 29.0], "elements": "O O O O Si Si O Si Si Si Si O O Si O O O O Si O O O Si O O O Si Si O Si Si Si Si O O O O Si O O O Si O Si O O O O Si O O O O O O Si Si O Si O O O O O Si O O O O Si O O Hf O O O O O O O O O O O O O O Hf O Hf O Hf O O Hf O O O O O Hf Hf O Hf O O O O O Hf O Hf Hf Hf O Hf O Hf O Hf O O O O O O Hf Hf Hf O Hf O O O Hf Hf Hf O O O O Hf Hf O O O Li O O Li O O O P O O O O Li O P P P Li", "tags": "11100110101111110100100100100100010101110111101110000011010011101010010111211112112221122211221212112121222222211222121212121112221211212112111211111111111111111111", "positions_angstrom": [[1.671, 4.745, 13.609], [7.813, 4.572, 12.726], [1.107, 2.242, 13.501], [1.158, 9.436, 7.338], [10.282, 9.322, 8.144], [6.484, 5.258, 12.138], [6.001, 1.828, 11.229], [3.871, 9.848, 6.652], [1.163, 3.587, 12.623], [7.702, 5.45, 6.604], [4.031, 0.144, 9.542], [4.138, 6.88, 10.891], [0.963, 6.222, 10.932], [1.615, 1.071, 14.529], [8.142, 0.097, 10.492], [10.14, 3.991, 12.265], [6.388, 6.367, 6.405], [0.269, 0.442, 11.608], [8.786, 3.986, 8.997], [4.925, 8.612, 6.482], [10.302, 4.464, 9.333], [4.45, 1.598, 8.974], [5.206, 7.167, 7.165], [9.423, 8.66, 11.893], [5.641, 7.363, 8.73], [8.546, 9.056, 5.564], [5.206, 6.551, 14.475], [4.771, 2.083, 7.461], [7.656, 3.997, 5.87], [1.215, 4.852, 10.036], [1.164, 9.407, 5.726], [3.706, 4.853, 8.061], [9.131, 0.048, 5.967], [4.851, 4.911, 9.191], [3.899, 6.18, 7.125], [8.222, 3.448, 10.418], [9.299, 10.493, 7.597], [8.691, 3.43, 11.976], [6.776, 10.376, 12.63], [6.102, 6.406, 13.168], [9.624, 7.906, 7.684], [9.594, 9.954, 10.968], [3.964, 5.522, 14.497], [7.549, 1.039, 13.516], [5.429, 10.048, 10.212], [0.422, 7.996, 5.318], [2.879, 0.256, 10.684], [6.641, 5.921, 10.706], [5.246, 6.337, 9.933], [3.931, 3.467, 7.229], [6.352, 2.299, 7.328], [4.395, 0.877, 6.418], [0.125, 0.099, 5.261], [2.744, 9.601, 5.468], [8.318, 0.283, 14.654], [1.789, 10.343, 11.82], [9.46, 7.758, 6.048], [1.667, 8.73, 11.744], [7.792, 2.586, 6.675], [8.871, 6.288, 5.828], [5.391, 4.025, 12.163], [8.531, 1.947, 12.587], [0.576, 3.323, 16.624], [8.246, 1.367, 5.685], [6.61, 0.253, 11.062], [8.867, 2.793, 7.886], [1.8, 3.718, 11.109], [2.251, 5.004, 8.759], [7.91, 5.144, 8.209], [2.365, 5.883, 14.5], [3.472, 9.816, 8.24], [10.438, 9.431, 9.692], [2.28, 2.501, 17.763], [3.26, 9.459, 19.757], [1.72, 9.577, 23.578], [4.136, 7.305, 17.633], [1.639, 8.271, 18.26], [6.3, 2.168, 13.705], [3.227, 4.313, 17.797], [6.962, 6.079, 23.581], [9.009, 0.836, 17.937], [5.958, 1.992, 16.308], [2.034, 7.827, 21.762], [9.777, 9.582, 23.529], [9.774, 6.086, 23.536], [0.511, 0.077, 15.198], [8.704, 9.443, 19.959], [5.814, 0.829, 23.15], [4.564, 4.336, 21.568], [8.406, 6.083, 22.059], [6.224, 8.526, 18.517], [4.925, 7.434, 19.571], [4.564, 0.83, 21.563], [7.29, 4.331, 21.766], [7.608, 2.488, 17.73], [7.289, 0.831, 21.765], [3.301, 6.093, 19.856], [4.52, 6.089, 23.526], [7.5, 8.98, 16.27], [1.879, 6.02, 16.023], [5.818, 4.331, 23.153], [5.608, 8.245, 16.488], [7.288, 7.831, 21.768], [4.603, 4.213, 19.45], [2.037, 0.829, 21.761], [9.816, 0.831, 21.575], [9.776, 2.581, 23.53], [6.963, 9.581, 23.581], [2.035, 4.333, 21.756], [3.152, 9.579, 22.045], [4.521, 9.582, 23.518], [10.197, 1.033, 19.537], [10.12, 7.727, 19.417], [0.572, 0.829, 23.156], [9.816, 4.333, 21.576], [5.814, 7.83, 23.154], [4.644, 8.07, 14.676], [0.572, 4.33, 23.157], [8.979, 4.201, 17.738], [0.57, 7.828, 23.16], [0.665, 5.93, 18.904], [1.718, 6.076, 23.58], [9.55, 8.521, 17.647], [1.719, 2.583, 23.572], [5.888, 5.859, 19.686], [2.571, 1.713, 15.684], [9.46, 9.342, 15.474], [3.155, 6.081, 22.048], [8.404, 9.581, 22.057], [4.522, 2.582, 23.517], [9.92, 4.417, 19.516], [6.963, 2.58, 23.577], [1.602, 0.406, 18.326], [6.196, 3.406, 18.656], [8.406, 2.58, 22.056], [7.844, 9.616, 18.191], [3.153, 2.582, 22.043], [3.259, 2.791, 19.913], [8.736, 2.571, 19.857], [9.817, 7.828, 21.575], [8.878, 6.163, 19.92], [2.431, 6.212, 17.861], [0.367, 7.421, 12.525], [4.564, 7.829, 21.565], [1.986, 7.266, 13.763], [6.248, 6.452, 15.726], [8.334, 6.302, 14.97], [2.333, 0.067, 13.369], [9.638, 5.076, 15.43], [3.164, 8.746, 13.714], [3.986, 2.139, 12.902], [4.888, 10.187, 16.453], [8.642, 2.786, 15.912], [9.681, 3.868, 16.285], [0.719, 9.566, 20.042], [6.423, 0.683, 18.24], [0.707, 2.741, 19.178], [4.062, 1.517, 17.893], [2.509, 7.44, 10.592], [9.751, 7.821, 14.335], [5.266, 0.956, 17.201], [1.925, 9.567, 19.043], [5.346, 2.512, 12.476], [4.322, 2.146, 14.869]]}, "run_times": ["melt and quench of 2 cells with the learned potential PET-MAD, 64 runs (164 atoms): 2,331 to 5,961 s each on 4 vCPUs (AMD EPYC, Intel Xeon).", "r²SCAN relaxation, 128 runs (164 atoms): 110 to 1,378 s each on 16 vCPUs (AMD EPYC, Intel Xeon).", "HSE06 single point, 4 runs (164 atoms): 411 to 694 s each on 16 vCPUs (AMD EPYC, Intel Xeon)."]}